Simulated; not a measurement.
{"formula": "Ag2Ni(BO3)2", "space_group": "C2/m", "property": "band gap and magnetic moments under pressure", "method": {"name": "r²SCAN+U (U = 2.4 eV on Ni), from cells of slightly less and more volume with the shape and atoms relaxed, at 0 K", "program": "dft", "known_error": "In our tests of r²SCAN on nine mostly stiff crystals without moments, the gap's dE/d ln V was on average 1.0 eV from the measured one and its dE/dP 7 meV per GPa, though a soft crystal's error per GPa can be many times that, and those tests say nothing of a magnet's slopes."}, "notes": ["The remaining notes are on the crystal's structure and ground state.", "In our tests on oxides of divalent Mn or Ni, the gap in r²SCAN with a U was mostly too narrow, by up to 1.8 eV.", "r²SCAN+U can choose the wrong magnetic order, or give one to a crystal that really has none."], "caution": "Some of these results are doubtful; see the notes after them.", "values": {"gap_slope_with_pressure_meV_per_GPa": -44.9, "gap_slope_with_log_volume_eV": 3.81, "least_direct_gap_slope_with_log_volume_eV": 3.84, "log_moment_slope_with_log_volume": 0.18, "hydrostatic_bulk_modulus_GPa": 85.0}, "structure": {"cell": {"a": 8.589, "b": 5.08, "c": 6.161, "beta": 119.29}, "sites": [["Ag", "4i", 0.2089, 0, 0.6752], ["Ni", "2a", 0, 0, 0], ["B", "4i", 0.4414, 0, 0.2281], ["O", "4i", 0.2686, 0, 0.1645], ["O", "8j", 0.0348, 0.2693, 0.2668]], "relaxed_in": "r²SCAN+U (U = 2.4 eV on Ni)", "starting_structure": "a calculated one from the Open Quantum Materials Database"}, "ground_state": {"method": "r²SCAN+U", "program": "dft", "energy_above_hull_meV_per_atom": 143, "band_gap_eV": 0.25, "magnetic_order": "antiferromagnetic"}, "notes_on_the_results": {"notes": ["With 1% less and more volume (steps of 0.01 in ln V), and the shape and atoms relaxed, in the same magnetic order, the pressure changes by +0.88 and −0.82 GPa, which is a bulk modulus of 85.0 GPa. Each 1% of volume changes a by 0.23%, b by 0.13% and c by 0.70%, and the angles too.", "The r²SCAN+U gap changes by −38 meV when squeezed and by +38 meV when stretched, so dE/d ln V is 3.81 eV and dE/dP is −44.9 meV per GPa.", "The least direct gap changes by −38 meV when squeezed and by +38 meV when stretched, so its dE/d ln V is 3.84 eV and its dE/dP is −45.2 meV per GPa.", "The integral of the spin density's size, which is 0.39 μB per atom, changes by −0.19% when squeezed and by +0.18% when stretched, so d ln m/d ln V is 0.18.", "A small strain leads to a lower energy, so the structure may be unstable, and these results are for it with its symmetry kept."]}, "run_times": {"this_property": ["r²SCAN+U relaxation in a fixed cell, 7 runs (22 atoms, 180 k-points, spin-polarised): from 26 s (2 steps) to 46 s (6 steps) on 16 vCPUs (AMD EPYC), summing to 4.3 min.", "r²SCAN+U single point with band energies, 3 runs (22 atoms, 180 k-points, bands at 152 k-points, spin-polarised): 33 to 41 s each on 16 vCPUs (AMD EPYC), summing to 1.8 min.", "Together these used 97 vCPU-minutes."]}}